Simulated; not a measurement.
{"material": "amorphous Sc₂O₃ on InAs", "family": "amorphous insulators on silicon, germanium and other cubic channels", "design": {"channel": "InAs", "host": "Sc", "guest": "Sc", "share": 0.1, "nitrogen": 0}, "what": "band alignment of amorphous Sc₂O₃ and InAs(001), as the mean of 10 stacks", "method": "A stack is periodic, with two abrupt interfaces on InAs(001), and has no native oxide, interlayer or hydrogen. No fixed charge is added. Both of the channel's faces end in In. The insulator has just enough extra anions to take the electrons of the faces' cut bonds. The insulator was melted and quenched between the faces by the learned potential PET-MAD, with every mass set to 25 u, under restraints that keep the channel whole, its back bonds free of anions, the anions apart and the film unpolarised. Then r²SCAN relaxed it for up to about eight steps at one k-point, with the channel's inner planes held, and lined up the two sides by the potentials at their atoms. The insulator's edges are medians over 5 cells of the glass alone, which PET-MAD quenched and r²SCAN relaxed. They are from PBE0 with 1/ε∞ of exact exchange, in one snapshot of PET-MAD's zero-point and 300 K vibrations. The channel's edges are HSE06's at r²SCAN's lattice, with the valence edge raised as spin–orbit coupling raises r²SCAN's. The code is our DFT code, but for the channel's lattice and spin–orbit shift and the glass's ε∞, which are VASP's. VASP is version 6.6.1, in our patched build r9 for the channel, and our patched build r10 for the permittivity. Stacks and cells of the glass are tested by their structures, with limits of our own, and those that fail are left out of the means. A stack fails if no chain of bonds leads through its insulator, if it holds a molecule of N₂, or if it partly crystallised. A cell of the glass fails for either of the last two reasons, and also counts as partly crystallised if neighbouring cations' bond-order vectors q₆ overlap by over 0.5 on average. One with a bond between two anions is also run in r²SCAN on 2×2×2 k-points, and fails unless it has a gap of at least 0.5 eV there. Any that fail several tests are counted under only one. The method's own check against measurements was made without these tests. In 1 of the 5 cells of the glass that count, the conduction edge passes over a different number of empty levels in the snapshot than at rest, so its shift with the vibrations is partly a change of level. PET-MAD gives forces in two ways, as the gradient of its energy and by a quicker direct prediction, which needn't agree with it. The glass alone was quenched with the gradient. The stacks, and the glasses in the method's own check against measurements, were quenched with the direct forces. On average, the middles of the stacks' films are 86% as dense as the glass. The optical permittivity is from r²SCAN in VASP.", "check_against_measurements": {"summary": "This method failed its check, against internal photoemission from one group on 12 channels and photoemission from seven groups on silicon. Between channels, a change in the insulator's conduction edge over the channel's valence edge was 0.68 eV off (root mean square), where 0.5 was allowed and predicting no change gives 0.70. A change of insulator was 0.69 eV off for electrons, against 0.64, and 0.87 for holes, against 0.92. Without silica, both were about twice as far off as predicting no change. Against internal photoemission, the conduction edges of insulators other than silica lay 0.5 eV too low on silicon, on average, and 0.5 eV too high on germanium. Barriers for holes were 0.7 eV too high on average, and Al₂O₃'s and HfO₂'s on silicon 0.9 to 2.3 eV too high. Nine of the alloy channels weren't compared, SiGe among them. The channel's gap, which the barrier for electrons subtracts, is unchecked, as are the density, the permittivity and the bonds.", "properties": {}}, "caveats": ["The potential feels no long-range field, and it sets where the ions near the interface end up, and so the interface's dipole. Melting eight pairs again in r²SCAN moved their mean barriers by up to 0.7 eV, and the standard errors leave that out.", "A stack has a gap if r²SCAN gives it over 0.3 eV at its one k-point. The others are averaged in, and the mean is unsound if they are the majority.", "By our own rule, a cell is partly crystallised if its cations' strongest Bragg peak is over half a perfect crystal's. Glassy ones have 0.15 to 0.4 of it, and some lie between.", "The hybrid's gaps of these glasses can miss those of real films by about 2 eV either way. Silica's is 9.9 eV against a measured 8.9 (Afanas'ev and Stesmans, 2000)."], "percent_of_stacks_with_a_gap": 100.0, "channel_gap_ev": 0.236, "values": {"electron_barrier_ev": 3.359, "hole_barrier_ev": 2.206, "insulator_gap_ev": 5.801, "density_g_cm3": 3.718, "optical_permittivity": 4.258}, "standard_errors_of_sampling": {"electron_barrier_ev": 0.133, "hole_barrier_ev": 0.105, "insulator_gap_ev": 0.154, "density_g_cm3": 0.042, "optical_permittivity": 0.049}, "standard_deviation_between_stacks_ev": 0.259, "with_the_glass_edges_from": {"r2scan": {"electron_barrier_ev": 2.774, "hole_barrier_ev": 1.309}, "hse06": {"electron_barrier_ev": 3.271, "hole_barrier_ev": 1.976}, "dielectric_dependent_pbe0_at_rest": {"electron_barrier_ev": 3.595, "hole_barrier_ev": 2.3}}, "tests_of_the_structures": {"stacks": {"calculated": 10, "passed": 10}, "cells_of_the_glass": {"calculated": 6, "passed": 5, "partly_crystallised": 1}}, "definitions": "The barrier for holes is the channel's valence edge less the insulator's, and that for electrons is the insulator's conduction edge less the channel's. By our own rule, the glass's valence edge passes over one filled level for every 20 anions, which in oxides usually puts it 0.2 to 0.7 eV under the highest, and with nitrogen can put it further. Its conduction edge passes over up to as many empty levels that are spread over fewer than ten atoms.", "run_times": ["r²SCAN and HSE06 on the channel's crystal in our DFT code (8 atoms): 52 s on 16 vCPUs (AMD EPYC).", "melt and quench of the insulator on the channel with PET-MAD, 10 runs (260 atoms): 1,104 to 1,432 s each on 16 vCPUs (AMD EPYC).", "r²SCAN relaxation of the stack in our DFT code, 10 runs (260 atoms): 466 to 978 s each on 16 vCPUs (Intel Xeon).", "melt, quench and vibrations of the glass with PET-MAD, on its energy's gradient, 6 runs (105 atoms): 5,042 to 5,521 s each on 4 vCPUs (AMD EPYC).", "r²SCAN relaxation of the glass in our DFT code, 6 runs (105 atoms): 100 to 505 s each on 16 vCPUs (AMD EPYC, Intel Xeon).", "levels of the glass in our DFT code, once with HSE06 and twice with dielectric-dependent PBE0, 6 runs (105 atoms): 187 to 273 s each on 16 vCPUs (AMD EPYC)."]}